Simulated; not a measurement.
{"formula": "Cu2WS4", "space_group": "I-42m", "property": "infrared spectrum", "method": {"name": "r²SCAN+rVV10, from the harmonic vibrations at Γ and the Born charges, with the response to a field in r²SCAN", "program": "dft", "known_error": "In our tests of r²SCAN on 200 measured infrared and Raman lines of 41 crystals, half of the frequencies were within 1.6% and nine in ten within 7%, soft ones worst, but no intensity was compared with a measurement."}, "notes": ["By symmetry, the optical modes are 2A1 + B1, seen in Raman spectra alone; 3B2 + 5E, seen in both Raman and infrared spectra; and 2A2, seen in neither.", "Only a few kinds of bond are examined in naming a mode's motion, so it may also stretch others.", "The lines are at their harmonic, transverse frequencies. Stability away from Γ wasn't calculated. Intensities are areas, averaged over directions and for a mole of the formula as it's written. A relative one has the largest as 100, and is null where symmetry forbids the line. Brackets give the direction of the field that is absorbed. Only the main shares of the kinetic energy are given.", "The values leave out spin–orbit coupling.", "The remaining notes are on the crystal's structure and ground state.", "r²SCAN+rVV10 puts Cu's and Ag's filled d levels too high, so such a compound's gap is typically 0.6 to 1.1 eV too narrow, and can close."], "structure": {"cell": {"a": 5.393, "c": 10.119}, "sites": [["Cu", "4c", 0, 0.5, 0], ["W", "2a", 0, 0, 0], ["S", "8i", 0.239, 0.239, 0.1274]], "relaxed_in": "r²SCAN+rVV10", "starting_structure": "a measured one from the Crystallography Open Database"}, "values": {"infrared_active_lines": 8, "strongest_line_cm-1": 444, "its_intensity_km_per_mol": 459, "total_intensity_km_per_mol": 549, "highest_polar_longitudinal_frequency_cm-1": 456, "lines": [{"frequency_cm-1": 98, "symmetry": "A2", "relative_intensity": null, "raman_active": false, "kinetic_energy": "Cu 84%, S 16%"}, {"frequency_cm-1": 100, "symmetry": "E (⊥ c)", "relative_intensity": 0, "raman_active": true, "kinetic_energy": "Cu 64%, S 27%"}, {"frequency_cm-1": 110, "symmetry": "B2 (∥ c)", "relative_intensity": 0, "raman_active": true, "kinetic_energy": "W 41%, Cu 37%, S 23%"}, {"frequency_cm-1": 197, "symmetry": "E (⊥ c)", "relative_intensity": 0, "raman_active": true, "kinetic_energy": "S 56%, W 24%, Cu 20%"}, {"frequency_cm-1": 201, "symmetry": "E (⊥ c)", "relative_intensity": 0, "raman_active": true, "kinetic_energy": "Cu 68%, S 28%"}, {"frequency_cm-1": 217, "symmetry": "B2 (∥ c)", "relative_intensity": 0, "raman_active": true, "kinetic_energy": "S 67%, Cu 33%", "motion": "stretches Cu–S"}, {"frequency_cm-1": 232, "symmetry": "A1", "relative_intensity": null, "raman_active": true, "kinetic_energy": "S 100%"}, {"frequency_cm-1": 260, "symmetry": "A2", "relative_intensity": null, "raman_active": false, "kinetic_energy": "S 84%, Cu 16%", "motion": "stretches Cu–S"}, {"frequency_cm-1": 274, "symmetry": "E (⊥ c)", "relative_intensity": 2, "raman_active": true, "kinetic_energy": "S 79%, Cu 17%", "motion": "stretches Cu–S"}, {"frequency_cm-1": 297, "symmetry": "B1", "relative_intensity": null, "raman_active": true, "kinetic_energy": "S 100%", "motion": "stretches Cu–S"}, {"frequency_cm-1": 444, "symmetry": "E (⊥ c)", "relative_intensity": 100, "raman_active": true, "kinetic_energy": "S 81%, W 17%", "motion": "stretches W–S"}, {"frequency_cm-1": 446, "symmetry": "B2 (∥ c)", "relative_intensity": 17, "raman_active": true, "kinetic_energy": "S 81%, W 17%", "motion": "stretches W–S"}, {"frequency_cm-1": 462, "symmetry": "A1", "relative_intensity": null, "raman_active": true, "kinetic_energy": "S 100%", "motion": "stretches W–S"}]}, "ground_state": {"method": "r²SCAN+rVV10", "program": "dft", "energy_above_hull_meV_per_atom": 39, "magnetic_order": "none"}, "notes_on_the_results": {"notes": ["The Born charges, as means over directions and each element's atoms, are 0.11 for Cu, 2.37 for W and −0.65 for S. A line's dipole needn't follow from the mean Born charges, since their principal values run from −0.41 to 0.47 for Cu, from 1.33 to 2.89 for W and from −1.83 to 0.12 for S."]}, "run_times": {"this_property": ["r²SCAN+rVV10 finite-difference Γ-point phonons with their ground state (7 atoms, 5×5×5 k-mesh): 21 s on 16 vCPUs (AMD EPYC).", "r²SCAN DFPT permittivity and Born charges with their ground state (7 atoms, 5×5×5 k-mesh, further k-points of its own for the field's response): 41 s on 4 vCPUs (Intel Xeon).", "Together these used 8.3 vCPU-minutes."]}}